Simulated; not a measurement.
{"formula": "AgGaTeSe", "space_group": "Cc", "property": "point defect", "of": {"defect": "Si on Ga's site"}, "method": {"name": "DD-RSH-CAM supercell at one k-point, with the atoms held where r²SCAN+rVV10 left them after a search in PBEsol, and corrected for its size", "program": "VASP 6.6.1, with our DFT code for the band gap and the permittivities, and pydefect 0.10.1 for the correction", "known_error": "Seventeen donors' levels were 0.19 eV from measured ones on average, but the six deeper than 0.1 eV were 0.4 off and the worst 1.7."}, "notes": ["Charges from +1 to −1 were calculated, in a supercell of 48 atoms whose images lie 11.2 Å apart. There, at one mean-value k-point, away from Γ, VASP relaxed twelve defect structures with PBEsol, and then, with r²SCAN+rVV10, the best at each charge that the defect held. A relaxation stops, often at its first step in the second functional, once it is predicted to gain under 4 meV more in the first or 8 meV in the second, and that gain is counted. One that runs out of steps may have up to 50 meV left. The size correction (after Kumagai and Oba) uses a static permittivity of 11.2 to 11.7 by axis.", "Only the nearest neighbours are listed, so longer bonds may be left out.", "The remaining notes are on the crystal's structure and ground state.", "r²SCAN+rVV10 puts Cu's and Ag's filled d levels too high, so such a compound's gap is typically 0.6 to 1.1 eV too narrow, and can close."], "caution": "Some of these results are doubtful; see the notes after them.", "structure": {"cell": {"a": 8.706, "b": 8.704, "c": 7.113, "beta": 126.12}, "sites": [["Ag", "4a", 0, 0.135, 0], ["Ga", "4a", 0.0229, 0.3848, 0.4991], ["Te", "4a", 0.152, 0.1351, 0.7505], ["Se", "4a", 0.1268, 0.3899, 0.2485]], "relaxed_in": "r²SCAN+rVV10", "starting_structure": "a calculated one from the Open Quantum Materials Database"}, "values": {"host_band_gap_eV": 1.64, "stable_charges": [1, -1], "further_charges_may_be_stable": true, "transition_levels": [{"charges": "+1/-1", "above_valence_band_eV": 1.53, "below_conduction_band_eV": 0.11}]}, "ground_state": {"method": "r²SCAN+rVV10", "program": "our DFT code", "energy_above_hull_meV_per_atom": 12, "magnetic_order": "none"}, "notes_on_the_results": {"notes": ["VASP then ran DD-RSH-CAM on three of the defect's structures and on the perfect cell, with the atoms held. Those are the states that were stable in r²SCAN or might become so, and the hybrid hasn't tested any other charge. The valence-band top is the perfect cell's highest level, moved by r²SCAN's step from its k-point to the true top, and the gap of 1.6 eV is DD-RSH-CAM's by our DFT code. These values leave out spin–orbit coupling, which narrows the ground state's gap by 0.09 eV. DD-RSH-CAM's share of exact exchange falls from 100% at short range to 11% at long range, which is the inverse of the crystal's electronic permittivity, and is half way between at 0.4 Å.", "As the Fermi level rises through the gap, the defect's charge goes from +1 to −1. (+1/−1) lies 1.53 eV above the valence-band top and 0.11 eV below the conduction-band bottom. It takes more than one electron at once, but there the charge 0 lies 0.10 eV higher by a hydrogen-like estimate, so near that a negative U isn't shown.", "Counting from the valence-band top, the study from r²SCAN+rVV10's energies, in HSE06's gap of 1.3 eV, has (+1/−1) at 1.19 eV. That puts (+1/−1) 0.10 eV below HSE06's conduction-band bottom.", "At a charge of +1, it has 2 Se at 2.33 Å and 2 Te at 2.54 Å, where Ga had 2 Se at 2.43 Å and 2 Te at 2.61 Å. At a charge of −1, it has 1 Se at 2.33 Å, 1 Ag at 2.45 Å and 2 Te at 2.65 Å, where Ga had 2 Se at 2.43 Å and 2 Te at 2.61 Å (of which 1 Se is now 3.91 Å away), and lies 1.7 Å off the site, and one Se atom has moved 1.1 Å off its site.", "The level (+1/−1) lies so near the conduction-band bottom that the charge −1 may not be stable."]}, "run_times": {"this_property": ["Our DFT code, r²SCAN DFPT permittivity and Born charges with their ground state (8 atoms, 180 k-points, further k-points of its own for the field's response): 4.0 min on 16 vCPUs (AMD EPYC).", "Our DFT code, RPA@r²SCAN dielectric matrix at one q-point with its ground state (8 atoms, 4 k-points, 908 empty bands, 150 eV screening cutoff): 34 s on 16 vCPUs (AMD EPYC).", "Our DFT code, DD-RSH-CAM single point (8 atoms, 75 k-points): 1.8 min on 16 vCPUs (AMD EPYC).", "Our DFT code, DD-RSH-CAM's screened stand-in single point with band energies (8 atoms, 75 k-points, bands at 2 k-points): 2.7 min on 16 vCPUs (AMD EPYC).", "Our DFT code, r²SCAN single point, 2 runs (8 atoms): 15 s (48 k-points) and 31 s (180 k-points) on 4 vCPUs (AMD EPYC).", "Our DFT code, r²SCAN single point with band energies (8 atoms, 5×5×5 k-mesh, bands at 171 k-points): 18 s on 16 vCPUs (AMD EPYC).", "Our DFT code, r²SCAN single point with band energies, 2 runs (8 atoms): 15 s (80 k-points, bands at 4 k-points) and 20 s (5×5×5 k-mesh, bands at 5 k-points) on 4 vCPUs (AMD EPYC).", "Our DFT code, HSE06 single point with band energies (8 atoms, 75 k-points, bands at 1 k-point): 1.8 min on 16 vCPUs (AMD EPYC).", "Our DFT code, HSE06 single point (8 atoms, 75 k-points): 94 s on 16 vCPUs (AMD EPYC).", "Our DFT code, r²SCAN DFPT Γ-point phonons, permittivity and Born charges with their ground state (8 atoms, 5×5×5 k-mesh, 294-point k-mesh for the density and further k-points of its own for the field's response): 3.2 min on 16 vCPUs (AMD EPYC).", "pydefect, finite-size charge corrections, 19 runs: 2 to 3 s each on 4 vCPUs, summing to 42 s.", "Its runs, timed or not, include those on the perfect crystal, and the semilocal search for the defect's structures."]}}